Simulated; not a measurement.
{"formula": "YCrC2", "space_group": "P6_3/mmc", "property": "electric field gradients and quadrupole couplings", "method": {"name": "r²SCAN", "program": "dft", "known_error": "In our tests on 74 crystals, none a known magnet or with a U, 83 quadrupole couplings lay typically 10% from the measured ones, but small ones can be far off, and in four salts with nearly degenerate d orbitals Fe's Mössbauer splittings were mostly 1.6 to 3 times too large."}, "notes": ["The gradients are for atoms at rest. Vzz is the tensor's principal value of largest size. A coupling is the size of eQVzz/h, for the isotope's tabulated quadrupole moment Q (Stone, IAEA, INDC(NDS)-0833, 2021).", "The gradients are those of the magnetic state, whose order, uneven filling of the orbitals or slight distortion can give a site a gradient or an asymmetry that the structure's symmetry forbids. Where it makes a site's atoms differ, the largest is given. An NQR line leaves out the hyperfine field of that order, which would split it.", "The remaining notes are on the crystal's structure and ground state.", "r²SCAN puts the magnetic metals Cr, Fe and Co too low in energy beside many of their compounds, so one that has been made can seem unstable, most of all where that element is among its competing phases.", "r²SCAN can give a metal moments that are too large, or that the real one lacks, and can choose the wrong order."], "caution": "Some of these results are doubtful; see the notes after them.", "values": {"sites": {"Y": {"Vzz_1e21_V_per_m2": -3.24, "asymmetry": 0.0}, "Cr": {"Vzz_1e21_V_per_m2": -5.16, "asymmetry": 0.25, "Vzz_axis": "along c", "isotope": "53Cr", "quadrupole_coupling_size_MHz": 18.7, "highest_NQR_line_MHz": 9.44}, "C": {"Vzz_1e21_V_per_m2": -0.22, "asymmetry": 0.36}}}, "structure": {"cell": {"a": 3.401, "c": 9.581}, "sites": [["Y", "2a", 0, 0, 0], ["Cr", "2c", "1/3", "2/3", 0.25], ["C", "4f", "1/3", "2/3", 0.6725]], "relaxed_in": "r²SCAN", "starting_structure": "a calculated one from the Open Quantum Materials Database"}, "ground_state": {"method": "r²SCAN", "program": "dft", "energy_above_hull_meV_per_atom": 46, "magnetic_order": "antiferromagnetic"}, "notes_on_the_results": {"notes": ["By Löwdin's projections, Cr's d orbitals hold 4.96 electrons, and dxy + dx²−y² − (dxz + dyz)/2 − dz² is −0.30, with z along the axis of Vzz. These counts move charge from anions to cations, so they compare only between sites with like neighbours, and to about 0.03 electron. A positive imbalance makes Vzz more positive, but uneven p orbitals, which aren't counted, often outweigh it.", "At Y and C, a coarser mesh of k-points may change the gradient by up to a quarter, or by 0.04 × 10²¹ V/m² where it is small.", "The remaining notes are on the crystal's structure and ground state.", "In its magnetic order, a distortion shifts atoms by up to 0.02 Å, which is averaged out in the structure that is given."]}, "run_times": {"this_property": ["r²SCAN single point with electric field gradients, 2 runs (16 atoms, spin-polarised): 34 s (480 k-points) and 64 s (960 k-points) on 16 vCPUs (AMD EPYC).", "r²SCAN single point (16 atoms, 480 k-points, spin-polarised): 45 s on 16 vCPUs (AMD EPYC).", "Together these used 38 vCPU-minutes."]}}